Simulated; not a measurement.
{"formula": "Ba2Y2O5", "space_group": "C2/m", "property": "point defect", "of": {"defect": "Ho on Y's site"}, "method": {"name": "r²SCAN supercell at one k-point, searched from several starting structures in PBEsol, corrected for its size, and set against HSE06's band edges, with the 4f electrons of Ho held in the core, as many as Ho³⁺ has", "program": "VASP 6.6.1, with our DFT code for the band edges and the permittivity, and pydefect 0.10.1 for the correction", "known_error": "This sort of defect wasn't checked systematically, but donors' levels deeper than 0.1 eV were 0.4 eV from measured ones on average, and anion vacancies' 0.6 eV; any level at which the 4f shell of Ho gains or loses an electron is missing, and so is any charge that needs one; formation energies were 0.5 eV off for Schottky and Frenkel pairs, nearly all in halides, and a like calculation of neutral oxygen vacancies was 0.8 eV off."}, "notes": ["Charges from +2 to −2 were calculated, in a supercell of 72 atoms whose images lie 11.1 Å apart. There, at one mean-value k-point, away from Γ, VASP relaxed 16 defect structures with PBEsol, and then, with r²SCAN, the best at each charge that the defect held. A relaxation stops, often at its first step in the second functional, once it is predicted to gain under 4 meV more in the first or 8 meV in the second, and that gain is counted. One that runs out of steps may have up to 50 meV left. The size correction (after Kumagai and Oba) uses a static permittivity of 13.9 to 19.9 by axis.", "The 4f electrons of Ho are held in the core, so any band edge, level or trapping that they would bring is left out.", "An electron that might trap itself beside it wasn't sought. Only the nearest neighbours are listed, so longer bonds may be left out. HSE06 often makes so wide a gap too narrow, by a few tenths of an eV or, in the widest, by over 2 eV, so levels may lie further from one edge or both than is given, and one just inside the true gap may be missed. The edges' error also passes into the formation energies of charged states, and of those with a shallow or localised carrier.", "The remaining notes are on the crystal's structure and ground state.", "The gap in r²SCAN is typically 20 to 30% too narrow, by our tests."], "caution": "Some of these results are doubtful; see the notes after them.", "structure": {"cell": {"a": 12.346, "b": 4.299, "c": 7.082, "beta": 123.71}, "sites": [["Ba", "4i", 0.3702, 0, 0.0214], ["Y", "4i", 0.1125, 0, 0.4132], ["O", "2a", 0, 0, 0], ["O", "4i", 0.1133, 0, 0.7265], ["O", "4i", 0.3442, 0, 0.6188]], "relaxed_in": "r²SCAN", "starting_structure": "a calculated one from the Alexandria database"}, "values": {"host_band_gap_eV": 4.35, "stable_charges": [0], "transition_levels": [], "formation_energy_with_fermi_level_at_valence_band_top_eV": {"0": 0.13}, "formation_energy_with_fermi_level_in_mid_gap_eV": 0.13, "growth_for_these_energies": {"favours_the_defect": "most", "chemical_potentials_from_elements_at_0_K_eV": {"Ho": -8.35, "Y": -8.14}, "in_equilibrium_with": ["the phases into which the crystal would decompose, in its place", "solid BaO from the Materials Project", "solid BaY₂O₄ from the Materials Project", "solid Ba₃Ho₄O₉ from our own calculations"]}}, "ground_state": {"method": "r²SCAN", "program": "our DFT code", "energy_above_hull_meV_per_atom": 56, "magnetic_order": "none"}, "notes_on_the_results": {"notes": ["Aligned by the mean electrostatic potential, HSE06's valence-band top lies 0.74 eV below r²SCAN's, and its conduction-band bottom 0.34 eV above r²SCAN's, whose gap is 3.28 eV with the supercell's settings. Unless it is said below, a deep level stays put while those edges move, so its depth changes by that edge's shift.", "At a charge of 0, it has 6 O at 2.19 to 2.46 Å, where Y had 6 O at 2.21 to 2.45 Å. At a charge of +1 the defect has the localised hole. 63% of its orbital is on one O, with 22% in all on two more O nearby. The first O's bond to Y, of 2.44 Å, lengthens by 0.11 Å, its bond to Ho, of 2.46 Å, lengthens by 0.07 Å, and its 4 bonds to Ba, of 2.73 Å, lengthen by 0.08 Å. Farther out, two O at 2.95 Å move most, by 0.16 Å inwards.", "At a charge of +2 it or the atoms near it can rearrange, but the best such structure that was found misses being stable by 0.06 eV where it comes nearest: it has 6 O at 2.20 to 2.30 Å, where Y had 6 O at 2.21 to 2.45 Å, and lies 0.4 Å off the site, and two O have formed a bond of 1.54 Å.", "These energies put the crystal 56 meV per atom above its competing phases of other formulas, so it is taken as level with them, which narrows the chemical potentials' range or fixes them.", "The following capture's numbers are only for information, and aren't settled, since the energy of one of its two charges isn't. At a charge of +1 the defect can capture an electron from the conduction-band bottom, which frees 3.76 eV. The atoms then move, by 3.1 amu^½ Å in mass-weighted distance, and give 0.96 eV to phonons, so the emission peaks at 2.80 eV. Of that relaxation, 0.33 eV is the correction for the cell's size, mostly for the ions' polarisation beyond it. The motion and its forces are only those within the cell. By the forces that set off that motion, the phonons' mean energy is 43 meV, and so the Huang–Rhys factor is 22. That makes the band 0.48 eV wide at half its height in the cold, and 0.58 eV at 300 K. The two states' parabolas cross 2.0 eV up, which is the classical barrier to capture without light. Any error in HSE06's gap passes into these energies.", "A hole traps itself beside it by 0.59 eV, and in the perfect crystal by 0.54 eV, so the defect hardly binds it, and the energy and levels at a charge of +1 aren't counted.", "These numbers aren't settled, and are only for information. With the Fermi level at the valence-band top, the formation energy came out at −0.41 eV at a charge of +2 and −0.46 eV at +1. A localised carrier's energy is from an orbital of the distorted cell without it, and moves with its band edge from r²SCAN to HSE06. Counted from the valence-band top, the runs put the level (+1/0) at 0.59 eV.", "O₂ is taken as no richer than at 1000 K and 1 bar, and all else is at 0 K. No growth is in equilibrium with so unstable a crystal. Its own atoms' chemical potentials are on average 0.06 eV higher than those that are used, and one element's may be many times that, which would shift the formation energies, but not the levels.", "The remaining notes are on the crystal's structure and ground state.", "Another structure of this formula, one built by analogy in space group Pbam, lies 5 meV per atom below the crystal."]}, "run_times": {"this_property": ["Our DFT code, r²SCAN single point (9 atoms, 72 k-points): 7 s on 4 vCPUs (Intel Xeon Platinum 8488C).", "Our DFT code, HSE06 single point with band energies (9 atoms, 36 k-points, bands at 3 k-points): 29 s on 16 vCPUs (AMD EPYC).", "Our DFT code, r²SCAN single point with band energies (9 atoms, 135 k-points, bands at 4 k-points): 6 s on 4 vCPUs (AMD EPYC 9R45).", "Our DFT code, r²SCAN DFPT Γ-point phonons, permittivity and Born charges with their ground state (9 atoms, 72 k-points, further k-points of its own for the field's response): 19 s on 16 vCPUs (AMD EPYC).", "pydefect, finite-size charge corrections, 21 runs: 2 to 3 s each on 4 vCPUs, summing to 47 s.", "Its runs, timed or not, include those on the perfect crystal, and any on an element, but not those behind its hull of competing phases."]}}